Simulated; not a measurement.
{"formula": "As2Se3", "space_group": "R-3m", "property": "one free layer's structure and bands, and the energy to peel it off the crystal", "method": {"name": "r²SCAN+rVV10, with HSE06 for the gap that is marked so", "program": "dft", "known_error": "In our tests its exfoliation energies lay within the wide scatter of measurements for three crystals and 35% under the one measurement for a fourth, the gaps of 11 monolayers were on average a fifth narrower than tunnelling spectra give on a substrate (which itself narrows them), and the ionisation energies of three dichalcogenides were within 0.15 eV of the usual values on a substrate, so that with the narrow gaps their affinities came out 0.4 to 0.6 eV too large, while wide-gap BN's ionisation energy was 1.5 eV too small. Those tests were all without HSE06."}, "notes": ["Here k is in the reciprocal vectors of the layer's cell.", "The layer's values leave out spin–orbit coupling.", "The shortest contact between the crystal's layers is Se–Se.", "The layer was relaxed with about 14 Å of vacuum between its images, keeping its symmetry, and wasn't tested for distortions or unstable vibrations. Its cell is converged to about 0.3% by its stress, with any steps made between relaxations in fixed cells.", "The space group and the ground state are the bulk crystal's, as are the sizes of the errors in the later notes, though their warnings about the method hold for the layer too."], "caution": "Some of these results are doubtful; see the notes after them.", "structure": {"free_layer": {"layer_group_in_its_standard_setting": "p-3m1", "cell": {"a": 3.759, "b": 3.759, "gamma": 120.0}, "columns": ["element", "x", "y", "height_Å"], "atoms": [["As", 0.6667, 0.3333, -1.758], ["As", 0.3333, 0.6667, 1.758], ["Se", 0.3333, 0.6667, -3.215], ["Se", 0.0, 0.0, 0.0], ["Se", 0.6667, 0.3333, 3.215]], "relaxed_in": "r²SCAN+rVV10"}, "bulk_crystal": {"cell": {"a": 3.772, "c": 28.113}, "sites": [["As", "6c", 0, 0, 0.3956], ["Se", "3a", 0, 0, 0], ["Se", "6c", 0, 0, 0.2193]], "relaxed_in": "r²SCAN+rVV10", "starting_structure": "a calculated one from the Open Quantum Materials Database"}}, "values": {"exfoliation_energy_meV_per_Å2": 20.9, "exfoliation_energy_meV_per_atom": 51, "layer_band_gap_eV": 0.91, "layer_gap_is_direct": false, "layer_least_direct_gap_eV": 1.12, "layer_valence_top_at": "a point near k = (0.18, 0.06)", "layer_conduction_bottom_at": "Γ", "layer_band_gap_hse06_eV": 1.17, "layer_ionisation_energy_eV": 5.48, "layer_electron_affinity_eV": 4.57, "layer_magnetic_order": "none", "layer_thickness_between_outermost_nuclei_Å": 6.43, "layer_strain_when_freed_percent": -0.3, "layer_spacing_in_the_crystal_Å": 9.37, "shortest_contact_between_layers_Å": 3.67}, "ground_state": {"method": "r²SCAN+rVV10", "program": "dft", "energy_above_hull_meV_per_atom": 36, "magnetic_order": "none"}, "notes_on_the_results": {"notes": ["Where the edges lie is less sure than the gap, since other valleys may come close.", "In HSE06, by the DFT code, at the same positions and without spin–orbit coupling, the layer's gap is 1.17 eV, indirect by 0.23 eV. The crystal's gap in HSE06 is 0.81 eV.", "The remaining notes are on the crystal's structure and ground state.", "The crystal lies 36 meV per atom above another structure of this formula, a measured one (COD 9011471) in space group P2_1/c.", "At its size, the gap in r²SCAN+rVV10 is typically 20 to 40% too narrow, by our tests, and can be under half the real one."]}, "run_times": {"this_property": ["r²SCAN+rVV10 single point, 7 runs (5 atoms): from 5 s (36 k-points, cell with vacuum) to 11 s (256 k-points) on 4 vCPUs (AMD EPYC), summing to 51 s.", "r²SCAN+rVV10 relaxation in a fixed cell, 3 runs (5 atoms, 64 k-points, cell with vacuum, 4 steps): 7 to 10 s each on 4 vCPUs (AMD EPYC), summing to 25 s.", "r²SCAN+rVV10 single point with band energies, 3 runs (5 atoms, 36 k-points, cell with vacuum): from 8 s (bands at 57 k-points) to 12 s (bands at 62 k-points) on 4 vCPUs (AMD EPYC), summing to 30 s.", "HSE06 single point with band energies, 2 runs (5 atoms): 19 s (144 k-points, bands at 5 k-points) and 24 s (98 k-points, bands at 4 k-points, cell with vacuum) on 16 vCPUs (AMD EPYC).", "Together these used 19 vCPU-minutes."]}}